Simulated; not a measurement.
{"material": "Ba(110) on MgSiN₂(100) (β-NaFeO₂ structure)", "family": "metal films on ceramics with which they would react", "design": {"metal": "Ba(110)", "substrate": "MgSiN2(100)"}, "interface": "Ba(110) on MgSiN₂(100) (β-NaFeO₂ structure)", "metal_structure": "bcc", "model": "A clean film on a clean face, at 0 K. It is strained to a common cell with at least six of its atoms to a layer, and never to a smaller one or a multiple of that, even where the two lattices match, so it usually meets the face at many different sites. The work of adhesion is the work to part them, or twice the metal's surface energy if that is less. The contact angle follows from it by the Young–Dupré equation.", "method": "r²SCAN+rVV10 with PAW at 450 eV, in the DFT code. The learned potential PET-MAD searched for the face's reconstruction and the film's placing, and DFT relaxed the lowest that it found, with the ceramic's lower half held and the film's outer layers rigid. There is no dipole correction. Each material's crystal and surface energy, and an insulator's band edges, were calculated once beforehand, and aren't among this design's timed runs.", "check_against_measurements": {"summary": "This method failed its check. On 45 pairs that would react, changes in the work of adhesion were 1.3 J/m² from those of liquid drops, mostly read at second hand, where 0.45 was allowed and predicting none gives 0.94. Under half of the large changes had the right sign. The drops' works were divided by 0.78, for temperature. A real drop lies on the products of its reaction, while this film lies on the unreacted crystal. The angle was not scored, and the height and any barrier are unchecked.", "properties": {}}, "known_limit": "The work to part is the strained film's, while the metal's surface energy is the unstrained one. The contact angle, the cap on the work of adhesion and any interface energy therefore mix the two, and may be biased where the strain changes the film's area by over 5%, as it does in this cell. The size of that bias wasn't calculated.", "warnings": ["To fit the cell, the film is strained by over 7% in one direction, far more than a thick film would hold. The work to part is that strained film's, while the metal's surface energy, which sets the contact angle and caps the work of adhesion, is the unstrained one."], "caution": "Some of these results are doubtful; see the notes after them.", "work_of_adhesion_J_per_m2": 0.8, "work_to_part_J_per_m2": 1.65, "work_to_part_before_sides_relax_J_per_m2": 2.88, "work_to_part_by_PET_MAD_J_per_m2": 1.45, "contact_angle_degrees": 0, "metal_surface_energy_J_per_m2": 0.4, "ceramic_surface_energy_mean_of_both_faces_J_per_m2": 2.28, "first_layer_above_highest_ceramic_atom_angstrom": 2.13, "first_layer_to_nearest_ceramic_atom": {"Ba–N": {"least_angstrom": 2.76, "mean_angstrom": 2.85}, "Ba–Mg": {"least_angstrom": 3.15, "mean_angstrom": 3.21}, "Ba–Si": {"least_angstrom": 3.09, "mean_angstrom": 3.31}}, "in_the_top_angstrom_of_a_cell_of_the_bare_face": "3 N, 2 Mg and 2 Si", "area_angstrom2": 96.2, "film_principal_strains": [-0.0061, -0.0903], "angle_as_laid_between_film_shortest_in_plane_bond_and_face_shortest_repeat_degrees": 14.5, "k_mesh": [3, 2, 1], "electron_barrier_with_HSE06_edges_eV": 2.59, "ceramic_HSE06_gap_on_its_mesh_eV": 5.58, "barrier_range_over_the_middle_atoms_eV": 0.54, "barrier_definition": "The bulk's HSE06 conduction edge, lined up on the electrostatic potential at the slab's middle atoms, less the slab's r²SCAN+rVV10 Fermi level. The range is the span of those atoms' line-ups. That span is between single sites of a thin, relaxed slab, and isn't the mean's error. In 173 test designs the innermost atoms alone moved the mean by at most about 0.25 eV.", "bulk_HSE06_and_r2SCAN_edges_seconds_on_16_CPUs": 57, "crystals": ["MgSiN₂ is indexed in Pna21, with a = 5.263 Å, b = 6.444 Å, c = 4.979 Å, as DFT relaxed it. It started from the Materials Project's entry mp-3677, which PET-MAD relaxed first."], "structure_relaxed_by_PET_MAD": {"cell_angstrom": [[-6.444, 4.979, 0.0], [-6.444, -9.957, 0.0], [0.0, 0.0, 33.337]], "elements": ["N", "N", "N", "Mg", "Mg", "Mg", "Si", "Si", "Si", "N", "N", "N", "N", "N", "N", "Si", "Si", "Si", "Mg", "Mg", "Mg", "N", "N", "N", "N", "N", "N", "Mg", "Mg", "Mg", "Si", "Si", "Si", "N", "N", "N", "N", "N", "N", "Si", "Si", "Si", "Mg", "Mg", "Mg", "N", "N", "N", "N", "N", "N", "Mg", "Mg", "Mg", "Si", "Si", "Si", "N", "N", "N", "N", "N", "N", "Si", "Si", "Si", "Mg", "Mg", "Mg", "N", "N", "N", "N", "N", "N", "Mg", "Mg", "Mg", "Si", "Si", "Si", "N", "N", "N", "N", "N", "N", "Si", "Si", "Si", "Mg", "Mg", "Mg", "N", "N", "N", "Ba", "Ba", "Ba", "Ba", "Ba", "Ba", "Ba", "Ba", "Ba", "Ba", "Ba", "Ba", "Ba", "Ba", "Ba", "Ba", "Ba", "Ba", "Ba", "Ba", "Ba", "Ba", "Ba", "Ba"], "positions_angstrom": [[-5.499, -5.445, 5.5], [-11.943, -5.445, 5.5], [-5.499, -0.466, 5.5], [-5.625, -7.455, 5.537], [-5.625, 2.503, 5.537], [-5.625, -2.476, 5.537], [-8.925, -2.378, 6.056], [-8.925, -7.356, 6.056], [-2.481, -2.378, 6.056], [-9.052, -0.76, 5.852], [-9.052, -5.739, 5.852], [-2.608, -0.76, 5.852], [-10.311, -3.265, 6.28], [-3.867, 1.714, 6.28], [-3.867, -3.265, 6.28], [-10.567, -5.024, 6.349], [-4.124, -0.045, 6.349], [-4.124, -5.024, 6.349], [-7.215, -0.059, 6.391], [-7.215, -5.037, 6.391], [-0.771, -0.059, 6.391], [-7.428, -2.954, 6.592], [-7.428, -7.933, 6.592], [-7.428, 2.024, 6.592], [-4.21, -5.403, 8.116], [-10.654, -5.403, 8.116], [-4.21, -0.424, 8.116], [-10.506, -2.541, 8.281], [-4.063, 2.438, 8.281], [-4.063, -2.541, 8.281], [-7.239, -2.474, 8.318], [-7.239, -7.452, 8.318], [-7.239, 2.505, 8.318], [-7.064, -0.756, 8.411], [-7.064, -5.734, 8.411], [-0.62, -0.756, 8.411], [-5.841, -8.23, 8.925], [-5.841, 1.727, 8.925], [-5.841, -3.252, 8.925], [-12.079, -4.978, 9.025], [-5.635, 0.001, 9.025], [-5.635, -4.978, 9.025], [-8.874, -0.06, 9.099], [-8.874, -5.038, 9.099], [-2.43, -0.06, 9.099], [-8.664, -2.935, 9.228], [-8.664, -7.914, 9.228], [-2.22, -2.935, 9.228], [-5.479, -5.422, 10.723], [-11.919, -5.423, 10.723], [-5.477, -0.445, 10.722], [-5.698, -7.525, 10.858], [-5.698, 2.43, 10.857], [-5.698, -2.549, 10.859], [-8.85, -2.488, 10.938], [-8.85, -7.466, 10.936], [-2.407, -2.489, 10.936], [-9.051, -0.758, 11.059], [-9.05, -5.737, 11.058], [-2.604, -0.759, 11.056], [-10.3, -3.252, 11.519], [-3.855, 1.724, 11.516], [-3.856, -3.253, 11.52], [-10.497, -4.978, 11.612], [-4.053, -0.002, 11.606], [-4.057, -4.978, 11.61], [-7.236, -0.074, 11.791], [-7.238, -5.05, 11.796], [-0.791, -0.071, 11.788], [-7.455, -2.905, 11.958], [-7.455, -7.884, 11.954], [-7.455, 2.07, 11.952], [-4.295, -5.438, 13.297], [-10.73, -5.436, 13.302], [-4.287, -0.466, 13.293], [-10.511, -2.548, 13.414], [-4.06, 2.434, 13.407], [-4.066, -2.555, 13.419], [-7.342, -2.482, 13.714], [-7.344, -7.461, 13.709], [-7.341, 2.493, 13.704], [-7.126, -0.725, 13.833], [-7.131, -5.705, 13.836], [-0.684, -0.729, 13.827], [-5.868, -8.192, 14.355], [-5.862, 1.764, 14.345], [-5.867, -3.212, 14.362], [-12.067, -4.948, 14.332], [-5.615, 0.027, 14.326], [-5.624, -4.948, 14.337], [-8.987, 0.013, 14.212], [-8.983, -4.951, 14.234], [-2.539, 0.02, 14.206], [-8.785, -2.931, 14.602], [-8.784, -7.923, 14.598], [-2.334, -2.946, 14.599], [-7.265, -4.101, 16.899], [-10.592, -2.324, 16.538], [-10.607, -7.28, 16.513], [-13.714, -9.1, 16.826], [-7.299, -9.092, 16.865], [-17.0, -7.288, 16.551], [-5.328, -3.379, 20.853], [-8.597, -1.004, 20.642], [-9.9, -4.995, 20.534], [-10.722, -9.264, 20.536], [-13.003, -2.354, 20.74], [-13.964, -6.732, 20.64], [-7.584, -4.171, 24.295], [-10.806, -1.682, 24.295], [-11.88, -5.831, 24.295], [-12.954, -9.98, 24.295], [-8.658, -8.32, 24.295], [-16.176, -7.49, 24.295], [-5.436, -3.341, 27.837], [-8.658, -0.852, 27.837], [-9.732, -5.001, 27.837], [-10.806, -9.15, 27.837], [-12.954, -2.512, 27.837], [-14.028, -6.66, 27.837]]}, "structure_relaxed_by_DFT": {"cell_angstrom": [[-6.444, 4.979, 0.0], [-6.444, -9.957, 0.0], [0.0, 0.0, 33.337]], "elements": ["N", "N", "N", "Mg", "Mg", "Mg", "Si", "Si", "Si", "N", "N", "N", "N", "N", "N", "Si", "Si", "Si", "Mg", "Mg", "Mg", "N", "N", "N", "N", "N", "N", "Mg", "Mg", "Mg", "Si", "Si", "Si", "N", "N", "N", "N", "N", "N", "Si", "Si", "Si", "Mg", "Mg", "Mg", "N", "N", "N", "N", "N", "N", "Mg", "Mg", "Mg", "Si", "Si", "Si", "N", "N", "N", "N", "N", "N", "Si", "Si", "Si", "Mg", "Mg", "Mg", "N", "N", "N", "N", "N", "N", "Mg", "Mg", "Mg", "Si", "Si", "Si", "N", "N", "N", "N", "N", "N", "Si", "Si", "Si", "Mg", "Mg", "Mg", "N", "N", "N", "Ba", "Ba", "Ba", "Ba", "Ba", "Ba", "Ba", "Ba", "Ba", "Ba", "Ba", "Ba", "Ba", "Ba", "Ba", "Ba", "Ba", "Ba", "Ba", "Ba", "Ba", "Ba", "Ba", "Ba"], "positions_angstrom": [[-5.499, -5.445, 5.5], [-11.943, -5.445, 5.5], [-5.499, -0.466, 5.5], [-5.625, -7.455, 5.537], [-5.625, 2.503, 5.537], [-5.625, -2.476, 5.537], [-8.925, -2.378, 6.056], [-8.925, -7.356, 6.056], [-2.481, -2.378, 6.056], [-9.052, -0.76, 5.852], [-9.052, -5.739, 5.852], [-2.608, -0.76, 5.852], [-10.311, -3.265, 6.28], [-3.867, 1.714, 6.28], [-3.867, -3.265, 6.28], [-10.567, -5.024, 6.349], [-4.124, -0.045, 6.349], [-4.124, -5.024, 6.349], [-7.215, -0.059, 6.391], [-7.215, -5.037, 6.391], [-0.771, -0.059, 6.391], [-7.428, -2.954, 6.592], [-7.428, -7.933, 6.592], [-7.428, 2.024, 6.592], [-4.21, -5.403, 8.116], [-10.654, -5.403, 8.116], [-4.21, -0.424, 8.116], [-10.506, -2.541, 8.281], [-4.063, 2.438, 8.281], [-4.063, -2.541, 8.281], [-7.239, -2.474, 8.318], [-7.239, -7.452, 8.318], [-7.239, 2.505, 8.318], [-7.064, -0.756, 8.411], [-7.064, -5.734, 8.411], [-0.62, -0.756, 8.411], [-5.841, -8.23, 8.925], [-5.841, 1.727, 8.925], [-5.841, -3.252, 8.925], [-12.079, -4.978, 9.025], [-5.635, 0.001, 9.025], [-5.635, -4.978, 9.025], [-8.874, -0.06, 9.099], [-8.874, -5.038, 9.099], [-2.43, -0.06, 9.099], [-8.664, -2.935, 9.228], [-8.664, -7.914, 9.228], [-2.22, -2.935, 9.228], [-5.47, -5.431, 10.711], [-11.914, -5.431, 10.712], [-5.47, -0.452, 10.712], [-5.69, -7.527, 10.867], [-5.691, 2.431, 10.866], [-5.691, -2.548, 10.867], [-8.849, -2.489, 10.939], [-8.849, -7.468, 10.938], [-2.406, -2.489, 10.938], [-9.046, -0.758, 11.043], [-9.047, -5.737, 11.042], [-2.602, -0.758, 11.042], [-10.298, -3.256, 11.514], [-3.855, 1.722, 11.512], [-3.855, -3.256, 11.514], [-10.494, -4.986, 11.618], [-4.051, -0.008, 11.617], [-4.05, -4.986, 11.618], [-7.228, -0.066, 11.794], [-7.229, -5.044, 11.792], [-0.784, -0.066, 11.793], [-7.455, -2.922, 11.927], [-7.455, -7.902, 11.925], [-7.454, 2.057, 11.926], [-4.278, -5.455, 13.288], [-10.722, -5.454, 13.288], [-4.277, -0.476, 13.287], [-10.515, -2.574, 13.436], [-4.071, 2.404, 13.43], [-4.073, -2.576, 13.435], [-7.327, -2.5, 13.686], [-7.329, -7.478, 13.683], [-7.328, 2.478, 13.684], [-7.11, -0.749, 13.774], [-7.114, -5.727, 13.769], [-0.668, -0.749, 13.774], [-5.868, -8.227, 14.308], [-5.867, 1.73, 14.307], [-5.867, -3.25, 14.309], [-12.048, -4.993, 14.369], [-5.602, -0.016, 14.369], [-5.606, -4.997, 14.368], [-8.967, -0.026, 14.234], [-8.966, -4.999, 14.231], [-2.523, -0.023, 14.229], [-8.771, -2.948, 14.577], [-8.772, -7.93, 14.571], [-2.328, -2.95, 14.574], [-7.237, -4.051, 16.816], [-10.574, -2.299, 16.592], [-10.57, -7.279, 16.572], [-13.686, -9.044, 16.823], [-7.252, -9.035, 16.825], [-16.983, -7.3, 16.597], [-5.411, -3.348, 20.726], [-8.682, -0.94, 20.56], [-9.836, -5.07, 20.515], [-10.77, -9.283, 20.571], [-12.993, -2.4, 20.731], [-13.977, -6.694, 20.655], [-7.586, -4.183, 24.266], [-10.808, -1.693, 24.266], [-11.882, -5.842, 24.266], [-12.956, -9.991, 24.266], [-8.66, -8.332, 24.266], [-16.178, -7.502, 24.266], [-5.438, -3.353, 27.808], [-8.66, -0.864, 27.808], [-9.734, -5.012, 27.808], [-10.808, -9.161, 27.808], [-12.956, -2.523, 27.808], [-14.03, -6.672, 27.808]]}, "work_of_adhesion_is_capped": "The calculated work to part is larger than the metal's own work of cohesion, so the work of adhesion is the latter. The work to part is the interface's, and a margin of under about 0.1 J/m² doesn't settle which would break first.", "notes_on_the_results": {"warnings": ["The first layer's atoms have moved sideways against one another by 1.2 Å in rms, so that layer has turned or rearranged under the rest of the film, and the results are for that structure. In PET-MAD this placing takes 1.45 J/m² to part, against a median of 1.41 for all 16.", "Relaxed from where they part, the two sides would give 1.72 J/m². The work to part is less, since a side lies lower when it's relaxed as it was first made.", "By PET-MAD's energies of known phases, these two would react, by 0.05 eV an atom. This is their contact before any new phase has grown."]}, "run_times": ["search of a film's placings with PET-MAD (120 atoms): 134 s on 16 vCPUs (AMD EPYC).", "r²SCAN+rVV10 relaxation of a slab, 5 runs (24 to 120 atoms): 28 to 445 s each on 16 vCPUs (AMD EPYC, Intel Xeon).", "r²SCAN+rVV10 levels of a slab (120 atoms): 80 s on 16 vCPUs (Intel Xeon)."]}